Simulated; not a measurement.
{"formula": "Sm2Ir3Ge5", "space_group": "Ibam", "property": "orbital make-up of the electronic states", "method": {"name": "r²SCAN, with Löwdin's projections of the states", "program": "our DFT code", "known_error": "In our tests on 61 crystals, our DFT code and VASP agreed within 0.05 eV on a centre and 1 point on a share nine times in ten, but another choice of orbitals often changes a share by 10 to 60% of itself, and typically moves a centre by 0.1 eV, or by 0.3 for an early metal's d and 0.7 for a metal's p."}, "notes": ["Our DFT code projects the states on free atoms' orbitals, made orthogonal by Löwdin's method, and our own script averages over energy, so counts and shares are approximate.", "A shell's centre is the mean energy of the middle 80% of its filled states, over all its element's atoms, and its marks are the means around their 10% and 90% points. Its count includes its share of the bonds, so a formally empty shell has one too.", "Energies are from the Fermi level, and states are counted down to −12 eV, or −17 for Sm 5d, Ge 4s and Ge 4p. A shell may have gaps between its marks, so its centre is a mean and needn't be a level. Weight in a distant band can pull a mark far out, and the centre too.", "Densities of states are of both spins, and are converged to about 5%, except beside narrow peaks and in dips. Those at the Fermi level are averaged over about 0.1 eV, so beside a steep edge they take in its tail.", "The rest of the states lies in shells that aren't named, such as most elements' outer s, or in no orbital, as between the atoms. Most metals' empty p shells aren't projected on, so their neighbours' counts and shares take in part of that weight.", "The d shell of Sm is wide enough to take in part of the neighbours' states, so its weight in the filled states and at the Fermi level can be too high.", "These states are calculated without spin–orbit coupling, which would split Ir 5d.", "The remaining notes are on the crystal's structure and ground state.", "Sm is calculated as trivalent, with its 4f electrons held in the core, so their moment and levels are left out. Its PAW file is pslibrary's, regenerated with an added f projector that was set by agreement with VASP.", "The ground state's values with spin–orbit coupling are our DFT code's without it, plus the changes that VASP finds in r²SCAN, since our DFT code can't add it with our PAW files that hold 4f electrons in the core."], "values": {"filled_shells": {"Sm 5d": {"electrons_per_atom": 2.2, "centre_eV": -2.9, "lower_mark_eV": -8.4, "upper_mark_eV": -0.5}, "Ir 5d": {"electrons_per_atom": 8.1, "centre_eV": -3.28, "lower_mark_eV": -5.7, "upper_mark_eV": -1.4}, "Ge 4s": {"electrons_per_atom": 1.4, "centre_eV": -9.33, "lower_mark_eV": -11.8, "upper_mark_eV": -4.0}, "Ge 4p": {"electrons_per_atom": 2.7, "centre_eV": -3.95, "lower_mark_eV": -7.8, "upper_mark_eV": -1.0}}, "states_at_the_fermi_level_per_eV_per_atom": 0.34, "mean_states_per_eV_per_atom_in_ranges_from_the_fermi_level": {"−1.5 to 0 eV": 0.45, "−0.3 to 0 eV": 0.39, "0 to 0.3 eV": 0.37, "0 to 1.5 eV": 0.28}, "shares_at_the_fermi_level_percent": {"Ge 4p": 33, "Ir 5d": 31, "Sm 5d": 25, "Ge 4s": 4, "the rest": 7}, "states_at_the_fermi_level_per_eV_per_atom_of_its_element": {"Sm 5d": 0.43, "Ir 5d": 0.35, "Ge 4s": 0.031, "Ge 4p": 0.23}}, "structure": {"cell": {"a": 10.188, "b": 11.82, "c": 6.054}, "sites": [["Sm", "8j", 0.2275, 0.3672, 0], ["Ir", "4a", 0, 0, 0.25], ["Ir", "8j", 0.1107, 0.6414, 0], ["Ge", "4b", 0.5, 0, 0.25], ["Ge", "8g", 0, 0.2249, 0.25], ["Ge", "8j", 0.16, 0.0997, 0]], "relaxed_in": "r²SCAN", "starting_structure": "a calculated one from the Materials Project"}, "ground_state": {"method": "r²SCAN", "program": "our DFT code", "energy_above_hull_meV_per_atom": 0, "magnetic_order_without_4f_moments": "none"}, "notes_on_the_results": {"notes": ["Within 1.5 eV of the Fermi level the density of states, per eV and atom and averaged over about 0.1 eV, is highest (0.56) at −1.20 eV. Within 1.5 eV of the Fermi level it is lowest (0.13) at +0.65 eV."]}, "run_times": {"this_property": ["Our DFT code, r²SCAN single point with density of states (20 atoms, 7×7×7 k-mesh, 12×12×12 k-mesh for the density of states): 2.0 min on 16 vCPUs (AMD EPYC)."]}}